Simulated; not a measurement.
{"material": "amorphous SiO₂/largely crystalline HfO₂ with an oxide layer of 50% La and 50% W, at 10.9×10¹⁴ cations/cm²", "family": "thinner and thicker dipole layers between amorphous silica and largely crystalline hafnia", "design": {"dopant": "W", "codopant": "La", "share": 50, "cations": 12}, "added_cations_1e14_per_cm2": {"La": 5.44, "W": 5.44}, "method": "Learned potentials made this structure. NEP89 quenched the two films, and PET-MAD relaxed them, and then, with every mass set to 25 u, melted the middle of the stack at 5000 K, held it at 3200 K for 4.5 ps, cooled it to 1400 K in 9 ps and then to 100 K, and relaxed it. r²SCAN at 500 eV (PAW, Γ point, dipole correction) then relaxed it for up to 12 steps, towards 0.12 eV/Å. Atoms tagged 0 stayed where the potentials put them, and those tagged 2 moved as one body. The undoped stacks' and crystalline oxides' values were calculated beforehand in the DFT code, with the same PAW files. A threshold shift is the vacuum step of a blank, which is the same stack with a layer of HfO₂, less this stack's. The blank's layer has as many cations as this one. What HSE06 adds to the blank is taken from a blank with eight. No cell was tested for whether bonds still join the silica to the hafnia.", "check_against_measurements": "At this dose the method failed its check. With La, Al and Y, mean shifts from the blank were 0.37 V off, where predicting no shift gives 0.29, though the three came out in the measured order. From the stack with no layer, which wasn't the check's zero, they were 0.20 V off. The measured values were interpolated or scaled from other doses, and the other elements and quantities are unchecked at this one. Measured with La alone, in other stacks: −55 mV for each 10¹⁴/cm² (Suarez-Segovia et al., IEEE Electron Device Letters), and −0.35 V from a cap of unknown dose (Sato et al., VLSI Symposium 2008). No measured shift was compared for W.", "limits": "There is no silicon channel, gate metal or fixed charge, and the layer was put at the interface by hand. The potentials have no explicit long-range electrostatics. PET-MAD's energies favour large dipoles more than r²SCAN's do, so it probably exaggerates differences between layers. The slab's free faces can set its gap. The melt's height is fixed by an assumed volume for each oxide, which the added thickness mostly repeats.", "note": "This is one small glass. Its step scatters from glass to glass by 0.6 to 1.2 V, depending on the layer, so only the mean of many is a prediction. A state's shares are as the DFT code divides it among the atoms, and another division would give other shares.", "zero_of_the_shifts": "The blank only adds HfO₂ to HfO₂, which should shift nothing, yet its vacuum step lies 0.41 ± 0.05 V from that of the stack with no layer, for an unknown cause. So the zero of these shifts is unsure by about that much, and those from the blank were mostly more negative than the measured ones.", "threshold_shift_of_all_cells_V": {"mean": -0.725, "standard_error": 0.071, "cells": 125, "mean_from_the_stack_with_no_layer": -0.318}, "r2SCAN": {"vacuum_step_hafnia_less_silica_eV": -2.194, "slab_gap_eV": 2.972, "highest_filled_state_shares": {"O": 0.94, "Si": 0.03, "Hf": 0.0, "W": 0.0, "La": 0.02}, "lowest_empty_state_shares": {"O": 0.4, "Si": 0.0, "Hf": 0.03, "W": 0.55, "La": 0.02}, "threshold_shift_V": 0.335, "largest_force_left_eV_per_angstrom": 0.082, "dopants": {"La": {"effective_coordination_number": 4.89, "oxygen_bond_angstrom": 2.417, "share_of_its_oxygens_on_Si": 0.21, "share_of_its_oxygens_on_Hf": 0.42}, "W": {"effective_coordination_number": 4.47, "oxygen_bond_angstrom": 1.824, "share_of_its_oxygens_on_Si": 0.04, "share_of_its_oxygens_on_Hf": 0.54}}, "Si_O_Si_bridges": 46, "oxygens_on_one_Si": 5, "O_O_bonds": 0}, "structure_from_the_learned_potentials": {"cell_angstrom": [10.5, 10.5, 32.0], "elements": "O Si O O O O Si O O O Si O O Si O O Si Si Si O O Si O O O Si Si O Si O O O Si O O Si Si O O Si O Si O Si O O O O Si Si O O Si O O Si O O Si O O O O O O O Si O O O Si O O O Hf O O O O O Hf O O Hf O O Hf O O O Hf O O O Hf O O O Hf O Hf O O O O O O O O O O O Hf O O Hf Hf Hf O O Hf O O Hf Hf Hf Hf Hf Hf Hf O O O Hf Hf Hf O O O O O O Hf O O O O O W O O La O O O O O O La O O O W W La O O O O La O W O O La O O O O W O La W", "tags": "010010001011001101110100101100110100100110001000000100100001011101101111112212221112112212212112212111222112122222112122222121222111111121111212111111111111111111111111111111111111111", "positions_angstrom": [[7.891, 5.193, 6.372], [7.876, 1.018, 11.415], [6.822, 0.282, 8.102], [1.609, 0.13, 8.052], [1.709, 2.243, 10.231], [0.536, 1.276, 5.931], [8.693, 3.921, 7.036], [8.406, 7.182, 8.073], [2.768, 9.87, 11.05], [0.491, 7.145, 7.966], [8.663, 5.051, 9.964], [7.835, 1.668, 9.919], [2.058, 3.404, 5.422], [9.74, 7.282, 9.012], [9.819, 6.172, 10.151], [6.715, 8.732, 10.153], [4.563, 2.6, 8.311], [2.147, 8.367, 11.168], [7.604, 3.883, 12.312], [7.238, 5.785, 9.888], [5.439, 8.671, 7.805], [10.145, 9.96, 10.47], [3.94, 5.146, 5.284], [1.858, 6.798, 5.693], [6.134, 4.474, 11.795], [4.308, 0.776, 5.982], [5.949, 5.812, 10.82], [2.458, 7.552, 12.52], [6.03, 9.64, 8.956], [7.02, 7.79, 5.899], [4.845, 9.222, 12.247], [4.294, 1.314, 12.116], [7.302, 1.797, 8.368], [9.532, 8.816, 9.502], [4.41, 7.724, 5.538], [0.564, 7.515, 6.369], [6.354, 8.716, 11.806], [9.622, 7.086, 5.742], [4.414, 2.258, 5.233], [2.706, 3.532, 10.433], [7.522, 2.252, 12.469], [1.221, 1.483, 8.855], [6.127, 2.892, 8.408], [3.434, 6.524, 6.019], [8.105, 4.637, 13.617], [3.928, 3.719, 7.356], [5.436, 10.142, 5.625], [4.317, 1.161, 7.574], [8.194, 6.815, 6.493], [3.628, 3.622, 5.767], [8.135, 2.38, 7.084], [2.528, 7.475, 9.867], [0.884, 2.815, 6.351], [3.536, 6.479, 7.629], [10.405, 0.763, 9.522], [1.424, 10.497, 6.431], [8.848, 4.271, 8.597], [2.868, 0.084, 5.694], [5.616, 8.594, 6.188], [8.754, 4.059, 11.197], [0.703, 9.109, 6.112], [5.864, 7.031, 11.858], [2.296, 4.836, 9.479], [4.93, 10.473, 9.821], [10.112, 3.799, 6.263], [4.05, 2.86, 9.789], [3.201, 6.149, 9.189], [1.507, 2.741, 7.868], [4.613, 5.812, 9.942], [6.796, 10.462, 11.96], [4.248, 10.459, 11.3], [0.618, 8.957, 11.329], [2.347, 8.983, 16.666], [6.667, 6.192, 23.157], [10.083, 0.523, 25.237], [8.336, 9.907, 24.95], [10.271, 5.916, 23.026], [6.584, 9.585, 26.762], [8.334, 7.184, 24.758], [8.331, 1.934, 24.751], [8.548, 2.043, 22.6], [2.914, 9.538, 19.464], [2.598, 3.044, 22.149], [4.832, 8.438, 26.339], [10.25, 8.452, 22.338], [2.495, 4.137, 14.958], [1.332, 8.44, 26.343], [1.332, 4.661, 24.953], [0.203, 8.405, 19.304], [4.832, 9.908, 24.948], [8.332, 3.185, 26.337], [4.957, 6.37, 21.313], [8.333, 4.659, 24.951], [1.749, 6.65, 20.935], [8.605, 7.431, 22.623], [3.084, 1.892, 26.706], [3.087, 7.144, 26.715], [3.417, 7.19, 15.024], [6.583, 5.772, 25.242], [9.983, 0.69, 23.177], [1.508, 7.558, 22.75], [7.998, 3.899, 21.763], [4.83, 4.66, 24.951], [6.579, 7.144, 26.71], [6.582, 1.893, 26.704], [2.615, 5.767, 23.149], [7.575, 4.416, 17.298], [4.829, 7.185, 24.755], [3.097, 0.705, 23.148], [4.83, 1.934, 24.751], [10.079, 1.891, 26.71], [1.332, 9.909, 24.95], [3.082, 0.523, 25.236], [1.329, 7.187, 24.76], [7.1, 8.849, 22.552], [6.512, 10.497, 21.094], [8.334, 8.437, 26.341], [3.779, 7.629, 20.155], [3.081, 9.586, 26.763], [1.329, 1.936, 24.753], [4.831, 3.185, 26.336], [10.084, 9.584, 26.766], [10.08, 7.142, 26.719], [1.237, 4.632, 22.07], [10.082, 5.775, 25.244], [1.284, 1.482, 22.616], [1.331, 3.187, 26.339], [6.584, 0.522, 25.235], [3.081, 5.775, 25.243], [3.738, 7.572, 16.95], [10.455, 3.056, 22.426], [2.58, 7.04, 18.562], [6.574, 1.084, 23.002], [7.163, 4.388, 15.341], [5.29, 7.817, 22.704], [4.528, 2.113, 22.574], [6.582, 4.333, 26.764], [5.826, 1.153, 16.692], [5.424, 3.897, 22.275], [5.201, 8.934, 20.944], [5.051, 7.353, 18.659], [10.082, 4.332, 26.767], [0.767, 6.254, 19.118], [3.08, 4.333, 26.766], [0.118, 0.724, 15.197], [8.205, 2.49, 15.228], [1.292, 5.19, 17.379], [7.731, 8.521, 16.901], [6.581, 5.046, 21.448], [3.005, 2.844, 17.524], [9.248, 0.181, 11.618], [7.211, 6.585, 18.227], [0.93, 0.415, 20.897], [7.849, 6.526, 20.986], [6.68, 10.129, 18.973], [8.19, 1.199, 20.866], [4.163, 5.41, 16.896], [5.016, 1.257, 20.911], [3.814, 5.509, 13.353], [6.456, 4.699, 19.714], [0.6, 4.503, 20.147], [0.934, 0.477, 18.075], [6.663, 10.134, 17.181], [9.457, 1.612, 16.167], [5.486, 1.285, 13.961], [3.474, 0.301, 14.84], [8.474, 0.576, 17.269], [7.111, 9.972, 15.091], [7.112, 6.561, 15.382], [1.999, 9.066, 14.362], [5.499, 3.722, 14.638], [7.84, 8.223, 14.874], [5.093, 9.181, 16.882], [9.367, 5.897, 18.69], [3.366, 0.55, 17.024], [2.892, 4.097, 11.914], [7.433, 8.332, 13.084], [9.562, 8.2, 14.818], [10.198, 2.821, 17.228], [1.164, 9.907, 19.426], [3.295, 8.337, 22.41], [8.935, 3.68, 19.117], [2.727, 4.368, 16.683]]}, "structure_after_r2SCAN": {"cell_angstrom": [10.5, 10.5, 32.0], "elements": "O Si O O O O Si O O O Si O O Si O O Si Si Si O O Si O O O Si Si O Si O O O Si O O Si Si O O Si O Si O Si O O O O Si Si O O Si O O Si O O Si O O O O O O O Si O O O Si O O O Hf O O O O O Hf O O Hf O O Hf O O O Hf O O O Hf O O O Hf O Hf O O O O O O O O O O O Hf O O Hf Hf Hf O O Hf O O Hf Hf Hf Hf Hf Hf Hf O O O Hf Hf Hf O O O O O O Hf O O O O O W O O La O O O O O O La O O O W W La O O O O La O W O O La O O O O W O La W", "tags": "010010001011001101110100101100110100100110001000000100100001011101101111112212221112112212212112212111222112122222112122222121222111111121111212111111111111111111111111111111111111111", "positions_angstrom": [[7.891, 5.193, 6.372], [7.81, 1.027, 11.426], [6.822, 0.282, 8.102], [1.609, 0.13, 8.052], [1.715, 2.231, 10.23], [0.536, 1.276, 5.931], [8.693, 3.921, 7.036], [8.406, 7.182, 8.073], [2.734, 9.872, 10.909], [0.491, 7.145, 7.966], [8.628, 5.059, 9.958], [7.802, 1.673, 9.932], [2.058, 3.404, 5.422], [9.74, 7.282, 9.012], [9.786, 6.178, 10.159], [6.714, 8.754, 10.166], [4.563, 2.6, 8.311], [2.091, 8.395, 11.118], [7.54, 3.889, 12.321], [7.193, 5.778, 9.868], [5.439, 8.671, 7.805], [10.103, 9.989, 10.466], [3.94, 5.146, 5.284], [1.858, 6.798, 5.693], [6.089, 4.492, 11.791], [4.308, 0.776, 5.982], [5.914, 5.822, 10.815], [2.398, 7.604, 12.485], [6.03, 9.64, 8.956], [7.02, 7.79, 5.899], [4.769, 9.222, 12.2], [4.192, 1.296, 12.09], [7.302, 1.797, 8.368], [9.545, 8.818, 9.502], [4.41, 7.724, 5.538], [0.564, 7.515, 6.369], [6.3, 8.736, 11.811], [9.622, 7.086, 5.742], [4.414, 2.258, 5.233], [2.696, 3.532, 10.414], [7.445, 2.26, 12.466], [1.221, 1.483, 8.855], [6.127, 2.892, 8.408], [3.434, 6.524, 6.019], [7.978, 4.595, 13.679], [3.928, 3.719, 7.356], [5.436, 10.142, 5.625], [4.317, 1.161, 7.574], [8.194, 6.815, 6.493], [3.628, 3.622, 5.767], [8.135, 2.38, 7.084], [2.448, 7.459, 9.847], [0.884, 2.815, 6.351], [3.536, 6.479, 7.629], [10.385, 0.785, 9.518], [1.424, 10.497, 6.431], [8.848, 4.271, 8.597], [2.868, 0.084, 5.694], [5.616, 8.594, 6.188], [8.7, 4.097, 11.224], [0.703, 9.109, 6.112], [5.843, 7.052, 11.844], [2.273, 4.823, 9.452], [4.94, 10.501, 9.806], [10.112, 3.799, 6.263], [4.052, 2.872, 9.79], [3.162, 6.147, 9.176], [1.507, 2.741, 7.868], [4.559, 5.841, 9.968], [6.734, 10.469, 11.986], [4.194, 10.455, 11.246], [0.585, 9.026, 11.372], [1.998, 9.055, 16.638], [6.169, 6.166, 23.215], [9.593, 0.52, 25.282], [7.846, 9.904, 24.996], [9.786, 5.911, 23.066], [6.094, 9.582, 26.807], [7.844, 7.18, 24.804], [7.841, 1.93, 24.796], [8.065, 2.052, 22.648], [2.476, 9.552, 19.5], [2.122, 3.028, 22.154], [4.343, 8.434, 26.385], [9.751, 8.44, 22.385], [2.025, 4.426, 14.818], [0.842, 8.436, 26.388], [0.842, 4.657, 24.998], [-0.219, 8.438, 19.292], [4.342, 9.905, 24.993], [7.842, 3.181, 26.382], [4.48, 6.358, 21.345], [7.843, 4.655, 24.996], [1.28, 6.649, 20.959], [8.12, 7.406, 22.664], [2.594, 1.889, 26.752], [2.597, 7.14, 26.76], [3.178, 7.295, 15.034], [6.093, 5.769, 25.287], [9.506, 0.705, 23.227], [1.01, 7.527, 22.777], [7.502, 3.922, 21.893], [4.34, 4.657, 24.997], [6.09, 7.141, 26.755], [6.092, 1.889, 26.75], [2.117, 5.743, 23.189], [7.229, 4.41, 17.327], [4.339, 7.181, 24.8], [2.604, 0.708, 23.196], [4.34, 1.93, 24.796], [9.589, 1.888, 26.755], [0.842, 9.906, 24.995], [2.592, 0.52, 25.281], [0.839, 7.183, 24.806], [6.613, 8.83, 22.612], [6.047, 10.47, 21.145], [7.844, 8.433, 26.386], [3.31, 7.626, 20.174], [2.591, 9.582, 26.808], [0.839, 1.933, 24.798], [4.341, 3.181, 26.382], [9.594, 9.58, 26.811], [9.59, 7.138, 26.764], [0.78, 4.607, 22.057], [9.592, 5.771, 25.29], [0.801, 1.484, 22.644], [0.841, 3.184, 26.384], [6.094, 0.518, 25.28], [2.591, 5.772, 25.289], [3.342, 7.631, 16.973], [9.973, 3.061, 22.419], [2.12, 7.092, 18.565], [6.079, 1.074, 23.055], [6.928, 4.378, 15.345], [4.794, 7.798, 22.743], [4.054, 2.086, 22.598], [6.092, 4.33, 26.81], [5.515, 1.154, 16.801], [4.892, 3.887, 22.285], [4.703, 8.937, 21.009], [4.602, 7.344, 18.724], [9.592, 4.329, 26.812], [0.318, 6.286, 19.12], [2.591, 4.33, 26.812], [-0.184, 0.743, 15.25], [7.839, 2.405, 15.269], [0.748, 5.3, 17.312], [7.393, 8.48, 16.985], [6.082, 5.029, 21.487], [2.411, 2.873, 17.257], [9.186, 0.19, 11.613], [6.764, 6.552, 18.253], [0.474, 0.438, 20.92], [7.316, 6.533, 21.028], [6.336, 10.073, 19.06], [7.709, 1.218, 20.931], [3.632, 5.442, 16.932], [4.553, 1.232, 20.941], [3.636, 5.603, 13.323], [6.015, 4.631, 19.761], [0.206, 4.493, 20.118], [0.563, 0.529, 18.086], [6.332, 10.116, 17.256], [9.116, 1.57, 16.222], [5.321, 1.293, 13.966], [3.259, 0.33, 14.843], [8.161, 0.518, 17.345], [6.799, 9.954, 15.191], [6.831, 6.543, 15.386], [1.778, 9.119, 14.306], [5.267, 3.754, 14.638], [7.587, 8.217, 14.972], [4.759, 9.177, 16.951], [8.9, 5.914, 18.828], [3.035, 0.616, 17.007], [2.86, 4.118, 11.89], [7.286, 8.364, 13.169], [9.308, 8.197, 14.988], [9.797, 2.836, 17.258], [0.735, 9.946, 19.435], [2.802, 8.311, 22.492], [8.538, 3.662, 19.147], [2.174, 4.482, 16.567]]}, "run_times": ["melt and quench of 2 cells with the learned potential PET-MAD, 64 runs (183 atoms): 2,870 to 6,989 s each on 4 vCPUs (AMD EPYC, Intel Xeon).", "r²SCAN relaxation, 127 runs (183 atoms): 169 to 1,057 s each on 16 vCPUs (AMD EPYC, Intel Xeon).", "HSE06 single point, 3 runs (183 atoms): 567 to 1,254 s each on 16 vCPUs (AMD EPYC, Intel Xeon)."]}